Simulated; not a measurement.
{"formula": "GaPO4", "space_group": "P3_121", "property": "surface energy and band edges", "of": {"face": "(0 1 -1 2)", "termination": "O, with O at 0.72 Å beneath it as cut"}, "method": {"name": "r²SCAN on a slab, with HSE06 for the band edges that are marked so", "program": "dft", "known_error": "In our tests on ten faces, ionisation energies were on average 0.4 eV off in HSE06 and 0.8 in r²SCAN, and up to 1.1 and 1.7 too low (MgO), and seven faces' affinities 0.3 and 0.4 eV off on average, and up to 0.9 and 1.2; the surface energy is untested."}, "notes": ["The band edges are the crystal's own, and leave out the face's states in the gap.", "The cut isn't flat, but goes round some atoms.", "The cut breaks 5.8 Ga–O (1.82 to 1.83 Å) bonds per nm², for the two new faces together.", "The slab is bare and stoichiometric. A learned potential (PET-OMat) chose its cut and starting positions, from which r²SCAN relaxed it, with its middle held. A reconstruction may have been missed.", "The remaining notes are on the crystal's structure and ground state.", "The gap in r²SCAN is typically 20 to 30% too narrow, by our tests."], "caution": "Some of these results are doubtful; see the notes after them.", "values": {"surface_energy_J_per_m2": 0.75, "ionisation_energy_eV": 8.41, "electron_affinity_eV": 3.0, "ionisation_energy_hse06_eV": 9.29, "electron_affinity_hse06_eV": 2.61, "gap_at_face_eV": 5.07, "empty_surface_states_below_conduction_bottom_eV": 0.35, "tensile_surface_stress_averaged_over_directions_N_per_m": 0.0, "outer_atoms_move_out_from_slab_middle_A": {"O": -0.84}}, "structure": {"cell": {"a": 4.904, "c": 11.082}, "sites": [["Ga", "3a", 0.4561, 0, "1/3"], ["P", "3b", 0.4559, 0, "5/6"], ["O", "6c", 0.0886, 0.6808, 0.2746], ["O", "6c", 0.1343, 0.7259, 0.7951]], "relaxed_in": "r²SCAN", "starting_structure": "a measured one from the Crystallography Open Database", "slab": {"atoms": 108, "thickness_A": 20.2, "surface_cell": {"a": 4.9, "b": 13.96, "gamma": 90.0}}}, "ground_state": {"method": "r²SCAN", "program": "dft", "energy_above_hull_meV_per_atom": 0, "magnetic_order": "none"}, "notes_on_the_results": {"notes": ["Relaxing moves O atoms by up to 1.6 Å, so the values are of a face that has rearranged, and may no longer end as it was cut."]}, "run_times": {"this_property": ["The learned potential PET-OMat, first guess at the structure, which DFT may not use (18 atoms): 11 s on 4 vCPUs (AMD EPYC).", "The learned potential PET-OMat, screening and relaxations of candidate slabs, 4 runs: from 2.5 min (at most 128 atoms, 1 face) to 7.7 min (at most 128 atoms, 12 faces) on 16 vCPUs (Intel Xeon), summing to 19 min.", "r²SCAN relaxation in a fixed cell, 5 runs (cell with vacuum): from 78 s (108 atoms, 4 k-points, 7 steps) to 3.4 min (180 atoms, 4 k-points, 8 steps) on 16 vCPUs, summing to 11 min.", "r²SCAN single point, 11 runs: from 12 s (36 atoms, 42 k-points) to 16 min (180 atoms, 30 k-points, cell with vacuum) on 16 vCPUs (AMD EPYC), summing to 27 min.", "r²SCAN single point, 2 runs (18 atoms): 19 s (60 k-points) and 24 s (80 k-points) on 4 vCPUs (AMD EPYC).", "r²SCAN single point with band energies, 2 runs (cell with vacuum): 2.4 min (108 atoms, 10 k-points, bands at 18 k-points) and 5.0 min (180 atoms, 6 k-points, bands at 14 k-points) on 16 vCPUs (AMD EPYC).", "r²SCAN single point with band energies (18 atoms, 36 k-points, bands at 1 k-point): 10 s on 4 vCPUs (AMD EPYC).", "HSE06 single point with band energies (18 atoms, 36 k-points, bands at 1 k-point): 24 s on 16 vCPUs (AMD EPYC).", "HSE06 single point, 2 runs (cell with vacuum): 32 min (108 atoms, 2 k-points) and 34 min (72 atoms, 3 k-points) on 16 vCPUs (AMD EPYC).", "Together these used 35 vCPU-hours.", "These runs were for 3 cuts of its faces together."]}}